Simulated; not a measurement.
{"formula": "MnPtGa", "space_group": "P-62m", "property": "Bader charges", "method": {"name": "r²SCAN, with Bader's analysis of the density", "program": "our DFT code", "known_error": "In our tests on over 100 crystals, our DFT code's and VASP's mean charges of an element differed by 0.01 e in the median, and by about 0.3 e at most, in perchlorates, where our DFT code's match a calculation with all the electrons."}, "notes": ["A Bader charge is not an oxidation state: in a salt it's usually smaller, and in an alloy it also counts how the atoms share the space.", "Our own script averages the atoms' charges, and gives any maximum of the density on a bond between two like atoms of a non-metal or metalloid to those atoms.", "Electrons between the atoms, as in an electride, count as an atom's unless the density has a maximum there.", "The values leave out spin–orbit coupling.", "The remaining notes are on the crystal's structure and ground state.", "r²SCAN can give a metal moments that are too large, or that the real one lacks, and can choose the wrong order.", "r²SCAN's large moments on Mn made several metals' volumes over 5% too large in our tests."], "values": {"mean_charges_e": {"Mn": 0.9, "Pt": -1.32, "Ga": 0.42}, "mean_basin_volumes_Å3": {"Mn": 11.2, "Pt": 21.0, "Ga": 13.2}}, "structure": {"cell": {"a": 7.267, "c": 2.976}, "sites": [["Mn", "3f", 0.3774, 0, 0], ["Pt", "1a", 0, 0, 0], ["Pt", "2d", "1/3", "2/3", 0.5], ["Ga", "3g", 0.7063, 0, 0.5]], "relaxed_in": "r²SCAN", "starting_structure": "a calculated one from the Alexandria database"}, "ground_state": {"method": "r²SCAN", "program": "our DFT code", "energy_above_hull_meV_per_atom": 27, "magnetic_order": "ferromagnetic"}, "notes_on_the_results": {"notes": ["The remaining notes are on the crystal's structure and ground state.", "The crystal lies 27 meV per atom above another structure of this formula, a measured one (COD 1523336) in space group P6_3/mmc."]}, "run_times": {"this_property": ["Our DFT code, r²SCAN single point with Bader charges (9 atoms, 882 k-points, spin-polarised): 78 s on 4 vCPUs (AMD EPYC)."]}}